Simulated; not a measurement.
{"subject": "GaAs with Al on 1.56% of the Ga sites (3.4×10²⁰ cm⁻³)", "series": ["Dopants on 1.56% of the Ga sites of GaAs (3.4×10²⁰ cm⁻³)", "Al on Ga in GaAs"], "host": {"name": "GaAs", "space_group": "F-43m", "conventional_vectors_ang": {"a": [5.668, 0.0, 0.0], "b": [0.0, 5.668, 0.0], "c": [0.0, 0.0, 5.668]}, "about": "Its lattice was relaxed beforehand in our DFT code, with r²SCAN.", "conduction_edge_at": "Γ", "valence_edge_at": "Γ"}, "cell": {"about": "One neutral dopant in a periodic cell with the undoped lattice, so the dopants form an ordered array, all of them substitutional, with no pairs, clusters or compensating defects. It doesn't show whether so much can be dissolved, or how much of it would be active in a real sample. In particular, one neutral dopant can't form a negative DX centre by taking another's electron.", "formula": "Ga63As64Al", "nearest_dopants_apart_ang": 16.0, "vectors_ang": [[0.0, 11.336, 11.336], [11.336, 0.0, 11.336], [11.336, 11.336, 0.0]]}, "structure": {"method": "r²SCAN in VASP 6.6.1 (our patched build), on a k-mesh of 3×3×3, through Γ, with our own optimiser. PBEsol first relaxed 6 starts with no symmetry in a cell of 64 atoms: the dopant on its site, with its neighbours moved out or in, with a bond broken in either of two ways, and shaken. r²SCAN then relaxed the lowest few there, each with the symmetry that it nearly had, and the best once more with no symmetry and a bond stretched. The lowest, and up to three others that might be lower at this concentration, were then relaxed in this cell. A form with less symmetry is taken only if it's lower by about 0.03 eV. In r²SCAN, a dopant whose valence differs from the replaced atom's began with a moment, and unless one is given lost it, or was lower without it. A hybrid's own relaxation, which wasn't run, might trap a carrier that this leaves free.", "site": "Ga site, beside 4 As", "point_group": "-43m", "keeps_the_site's_symmetry": true, "dopant's_move_ang": 0.0, "bonds_ang": ["As 2.452", "As 2.452", "As 2.452", "As 2.452"], "the_replaced_atom's_bonds_ang": ["As 2.454", "As 2.454", "As 2.454", "As 2.454"], "atoms_near_the_dopant_ang": ["Al 0.000 0.000 0.000", "As 1.416 -1.416 -1.416", "As -1.416 -1.416 1.416", "As 1.416 1.416 1.416", "As -1.416 1.416 -1.416", "Ga 2.834 2.834 0.001", "Ga -2.834 -2.834 0.001", "Ga 2.834 0.001 2.834", "Ga -0.001 -2.834 2.834", "Ga -2.834 0.001 -2.834", "Ga -0.001 2.834 -2.834", "Ga 0.001 2.834 2.834", "Ga -2.834 -0.001 2.834", "Ga -2.834 2.834 -0.001", "Ga 0.001 -2.834 -2.834", "Ga 2.834 -0.001 -2.834", "Ga 2.834 -2.834 -0.001"]}, "lattice_strain": {"method": "r²SCAN in VASP 6.6.1 (our patched build): the doped cell's stress, less the undoped cell's and corrected for the plane waves' cutoff and the forces left on its atoms, over the host's stiffness. This is the strain that would free the cell, to first order, averaged over the dopant's orientations. It includes the free carriers' own effect. The bands below are at the undoped lattice, and the gap's further change is the undoped host's under this strain, in r²SCAN.", "known_error": "Against measured lattices, for 17 dopants in Si, Ge, diamond, GaAs, GaSb and two oxides, the median error in the strain over the dopants' density was 0.25 Å³, or 9%, with every sign right, which passed our check. In those oxides, Nb's in SrTiO₃ was 1% too large, and Sn's in In₂O₃ 37% too small. It has no layered host.", "mean_linear_strain_percent": 0.002, "linear_strain_over_the_dopants'_density_ang3": 0.06, "gap's_further_change_eV": 0.0}, "bands": {"method": "Each method is a self-consistent run in VASP 6.6.1 (our patched build) on the structure above, with a Gaussian smearing of 0.08 eV and no spin–orbit coupling. Our own script unfolds its orbitals by projecting them on the host's Bloch states. A doped cell's band edge is where most of the weight of the host's edge state has gone, so the dopant's own states may lie in the gap beyond it. Where the dopant splits degenerate states, an edge or valley is the mean of those that fold onto one k-point of the cell. Changes are from the same cell with no dopant, and an edge's own shift is against the mean potential at the cores of the host's atoms beyond the dopant's neighbours. A share on an atom is that of the weight within all the atoms' spheres. Carriers count as free where over half of their orbital (or 35%, if that gives a whole number of them) lies on the host's few states nearest the edge, or nearly all on its nearest dozen, and the edge itself holds some. Two filled orbitals that share one such state evenly count as one. The plane waves reach 430 eV, with the PAW files Al_GW, As_GW and Ga_d_GW. The array folds host states near the conduction edge onto each other, and the dopant's self-consistent potential mixes them. The scattering potential is the root-mean-square matrix element between those that first become nearly level, about 0.43 eV from the edge and 0.96 Å⁻¹ apart, times the cell's volume. Where a second band is nearly level at the same wavevector, the mean includes the element with it too, which may be zero by symmetry. In the Born approximation the rate of scattering between them goes as its square. It isn't a mobility, and says nothing of scattering between other states. It's left out where the dopant mixes them strongly with further levels.", "known_error": "For 11 isovalent dopants in tetrahedral hosts and In₂O₃, HSE06's change of gap, with the lattice free, always had the measured sign, and a median error of 0.02 eV, or 18% (15 to 34% in the meta-GGAs). It missed our check on the differences between one host's dopants. In our tests on F in ZnO and Al in Si, a cutoff of 620 eV with finer grids moved the meta-GGAs' change of gap, Fermi level and mass by at most 1%. For Al in 54 atoms of Si, a finer k-mesh moved HSE06's by 3%, 1% and under 1%. The array's shape matters. For 147 dopants in two shapes of cell, scaled to one concentration, r²SCAN's change of gap differed by a median of 0.012 eV (28% of it), and for one in ten by over 0.04 eV, or more than its own size. ", "r²SCAN, a meta-GGA": {"k_mesh": "3×3×3, through Γ", "spin": "It was run without spin.", "outcome": "It gives no free carriers.", "gap_change_eV": 0.022, "conduction_edge": {"shift_eV": 0.015, "weight_kept_percent": 99, "on_the_dopant_percent": 0.3}, "valence_edge": {"shift_eV": -0.007, "weight_kept_percent": 100, "on_the_dopant_percent": 0.2}, "gap_between_the_cell's_filled_and_empty_bands_at_the_k_points_run_eV": 0.948, "next_valleys": [{"band": "conduction", "at": "L", "from_the_edge_when_undoped_eV": 0.41, "change_eV": -0.008}], "conduction_band_at_the_level_that_one_electron_for_each_dopant_would_reach": {"slope_over_the_undoped_band's": 1.0, "at_each_pair_of_k_points": [1.0, 1.0, 1.0, 1.0], "with_only_the_seven_nearest_put_down_to_the_array": 1.0, "with_the_array's_own_slowing": 0.99, "weight_kept_percent": 99, "on_the_dopant_percent": 0.3, "on_the_replaced_atom_when_undoped_percent": 0.9}, "scattering_potential_for_electrons_eV_ang3": 27.0}, "TASK, a meta-GGA made for band gaps": {"k_mesh": "3×3×3, through Γ", "spin": "It was run without spin.", "outcome": "It gives no free carriers.", "gap_change_eV": 0.025, "conduction_edge": {"shift_eV": 0.016, "weight_kept_percent": 99, "on_the_dopant_percent": 0.2}, "valence_edge": {"shift_eV": -0.009, "weight_kept_percent": 100, "on_the_dopant_percent": 0.2}, "gap_between_the_cell's_filled_and_empty_bands_at_the_k_points_run_eV": 1.567, "next_valleys": [{"band": "conduction", "at": "L", "from_the_edge_when_undoped_eV": 0.338, "change_eV": -0.009}], "conduction_band_at_the_level_that_one_electron_for_each_dopant_would_reach": {"slope_over_the_undoped_band's": 1.0, "at_each_pair_of_k_points": [1.0, 1.0, 1.0, 1.0], "with_only_the_seven_nearest_put_down_to_the_array": 0.99, "with_the_array's_own_slowing": 0.99, "weight_kept_percent": 99, "on_the_dopant_percent": 0.2, "on_the_replaced_atom_when_undoped_percent": 1.0}, "scattering_potential_for_electrons_eV_ang3": 33.0}, "LAK, a meta-GGA made for gaps and bonding": {"k_mesh": "3×3×3, through Γ", "spin": "It was run without spin.", "outcome": "It gives no free carriers.", "gap_change_eV": 0.021, "conduction_edge": {"shift_eV": 0.014, "weight_kept_percent": 99, "on_the_dopant_percent": 0.2}, "valence_edge": {"shift_eV": -0.007, "weight_kept_percent": 100, "on_the_dopant_percent": 0.2}, "gap_between_the_cell's_filled_and_empty_bands_at_the_k_points_run_eV": 1.437, "next_valleys": [{"band": "conduction", "at": "L", "from_the_edge_when_undoped_eV": 0.271, "change_eV": -0.007}], "conduction_band_at_the_level_that_one_electron_for_each_dopant_would_reach": {"slope_over_the_undoped_band's": 1.0, "at_each_pair_of_k_points": [1.0, 1.0, 1.0, 1.0], "with_only_the_seven_nearest_put_down_to_the_array": 1.0, "with_the_array's_own_slowing": 0.99, "weight_kept_percent": 99, "on_the_dopant_percent": 0.3, "on_the_replaced_atom_when_undoped_percent": 0.9}, "scattering_potential_for_electrons_eV_ang3": 26.0}, "no_result": {"HSE06": "It wasn't run in this cell."}, "agreement": "The methods agree on the number of free carriers. At the undoped lattice the gap widens in r²SCAN, TASK and LAK."}, "run_times": ["PBEsol relaxation of a doped cell in VASP, 6 runs (64 atoms): 226 to 352 s each on 8 vCPUs (AMD EPYC, Intel Xeon).", "r²SCAN relaxation of a doped cell in VASP, 3 runs (64 to 128 atoms): 293 to 3,430 s each on 32 vCPUs (AMD EPYC).", "r²SCAN bands of the doped cell in VASP (128 atoms): 2,809 s on 32 vCPUs (AMD EPYC).", "r²SCAN bands of the undoped cell in VASP (128 atoms): 3,334 s on 32 vCPUs (Intel Xeon).", "TASK bands of the doped cell in VASP (128 atoms): 3,214 s on 32 vCPUs (AMD EPYC).", "TASK bands of the undoped cell in VASP (128 atoms): 2,604 s on 32 vCPUs (AMD EPYC).", "LAK bands of the doped cell in VASP (128 atoms): 2,921 s on 32 vCPUs (AMD EPYC).", "LAK bands of the undoped cell in VASP (128 atoms): 3,151 s on 32 vCPUs (AMD EPYC).", "r²SCAN stress of the doped cell in VASP (128 atoms): 3,694 s on 32 vCPUs (AMD EPYC).", "r²SCAN stress of the undoped cell in VASP (128 atoms): 3,345 s on 32 vCPUs (AMD EPYC)."]}